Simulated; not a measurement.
{"step": "ZnF2* → ZnF* + F*", "face": "Ir(111)", "about": "Part of a network of reactions for the thermal atomic layer deposition of Ir on itself. The slab was cut from the crystal at rev-vdW-DF2's lattice (a = 3.859 Å), and is 11.1 Å thick, with its lowest 67% of atoms held. In rev-vdW-DF2's tests of this slab with Cl, CO and an adatom, a finer k-mesh than the energies' moved an energy of adsorption by up to 0.02 eV (1.0%), a wider cell (where the site was the same) by 0.05 eV (2.3%), and more held layers by 0.06 eV (2.9%), where the percentages are of those energies' mean size.", "method": "Plane-wave PAW DFT in our DFT code. rev-vdW-DF2 made the structures and vibrations, from starts that learned potentials proposed, and r²SCAN+rVV10, optB88-vdW and RPBE are single points on those structures. optB88-vdW is close kin to rev-vdW-DF2, so their agreement shows little, and RPBE has no dispersion, so it binds large fragments too weakly. A star marks what is adsorbed. Each fragment is alone in its cell on a clean face, where a film that grows is crowded and rough. Energies are electronic, with no zero-point energy unless they say so. The slab is Ir96, with its lowest 64 atoms held, in a cell of 1.03 nm² by 27.5 Å, with a dipole correction. Its k-mesh is 2×2 shifted for structures and 3×3 shifted for energies, which are extrapolated from a Gaussian smearing of 0.2 eV. Each energy had a search for lower electronic states. rev-vdW-DF2's also tested for a magnet, and the other methods have spin only where it found one. Wavenumbers are with the slab held still, so by the reduced mass the stretch of a bond to one of its atoms is too low, by up to about half where that atom is much the lighter. Reactants and products are each at their lowest found, and apart, from runs that aren't among those timed here. Free molecules and solids were relaxed in rev-vdW-DF2 too, in cells and meshes of their own, and each method has one cutoff for them and the slab. Atoms count as bonded within 1.22 times the sum of their covalent radii plus 0.1 Å, and hollows of different stacking aren't told apart.", "search": "The learned potential PET-MAD began 18 scans and 40 guesses with the bonds half made, and refined the lowest, which it also tried at 24 other places. Another learned potential climbed from 32 copies of the lowest tops. DFT tried 3 of the lowest paths, and a lower one may exist. Moves between sites and conformers are taken to be faster than the step. One calculator jumped between all these structures, which is the likely cause of any warning on its trajectory's energy.", "known_errors": ["Against 15 barriers of small molecules on Ru, Rh, Ir and NiAl, derived from measurements (three are those of functionals that match molecular beams, one of them RPBE), the mean absolute error was 0.41 eV (46% of the mean size) in rev-vdW-DF2, 0.50 (55%) in r²SCAN+rVV10, 0.35 (39%) in optB88-vdW and 0.16 (18%) in RPBE. On average rev-vdW-DF2 put the 7 from the gas 0.56 eV (77%) too low, the 5 splittings on the surface 0.29 eV (31%) too low and the 3 recombinations 0.28 eV (22%) too high. In rev-vdW-DF2, 29 differences between them of over 0.2 eV (0.87 on average) were 58% off, and 86% had the right sign. So rev-vdW-DF2 missed our pass mark (0.2 eV and 25%, with differences under 50% off and 85% right in sign). RPBE met it. Trends between faces are barely tested. No measured case had a halogen, a precursor or a large ligand, or was on Mo or a silicide.", "In all 26 whole reactions that were checked against tabulated enthalpies (of metal halides, carbonyls and RuO₄), all four methods put the way from the gaseous precursor to the film too far uphill, by a mean 1.6 to 1.9 eV a molecule (47% to 57% of the mean size). Their spread doesn't show this error, and how it's shared among the steps is unknown.", "A random 162 steps were searched again on PET-MAD alone, about three times as hard and from another seed. In rev-vdW-DF2 its top was over 0.1 eV lower (about 14% of a typical barrier) in 24, and that much higher in 11. Only 10 of the lower ones were converged saddles that lead to the products, and those were at most 0.5 eV lower.", "As a test of the program alone, VASP made r²SCAN+rVV10 single points on the same structures for 1099 steps of smaller fragments without spin. Its barriers differed from our DFT code's by a mean 0.004 eV (0.6% of their mean size), and by at most 0.03."], "outcome": "The top is a saddle that was converged on DFT's forces, with a negative curvature along its mode. DFT relaxations from its two sides gave the structures before and after it. Those could stop at 0.05 eV/Å, so either may be a shelf and no true minimum.", "top_above_the_reactants_eV": {"rev-vdW-DF2": 0.15, "r²SCAN+rVV10": 0.23, "optB88-vdW": 0.16, "RPBE": 0.11, "range": "0.12 eV, 74% of their mean size (0.08 eV without RPBE)"}, "top_above_the_free_molecule_eV": {"rev-vdW-DF2": -1.2, "r²SCAN+rVV10": -1.53, "optB88-vdW": -1.22, "RPBE": -0.59, "range": "0.94 eV, 83% of their mean size (0.33 eV without RPBE)", "signs": "agree"}, "reaction_energy_eV": {"rev-vdW-DF2": 0.05, "r²SCAN+rVV10": 0.11, "optB88-vdW": 0.07, "RPBE": 0.01, "range": "0.10 eV, of values near zero (0.06 eV without RPBE)", "signs": "too near zero to tell"}, "rates": {"about": "By transition-state theory, at kT/h over the highest in free energy of the top and the two sides, with no tunnelling, diffusion or count of equivalent paths. Where two fragments meet, a constant is per site, and is to be multiplied by both coverages. The adsorbate's atoms vibrate harmonically on a rigid slab, with imaginary modes and those under 50 cm⁻¹ raised to that, which understates the entropy of what is loosely bound.", "°C": [200, 300, 400], "forward": {"rev-vdW-DF2_zero_point_change_to_the_top_eV": 0.0, "rev-vdW-DF2_prefactor_over_the_top_at_300_°C_per_s": "1.8e+12", "log10_rate_constant_per_s": {"rev-vdW-DF2": [10.7, 11.0, 11.1], "r²SCAN+rVV10": [9.9, 10.3, 10.6], "optB88-vdW": [10.5, 10.8, 11.0], "RPBE": [11.1, 11.3, 11.4], "range": [1.2, 1.0, 0.8], "range_without_RPBE": [0.8, 0.7, 0.5]}}, "backward": {"rev-vdW-DF2_zero_point_change_to_the_top_eV": 0.0, "rev-vdW-DF2_prefactor_over_the_top_at_300_°C_per_s": "1.1e+12", "log10_rate_constant_per_s": {"rev-vdW-DF2": [11.0, 11.2, 11.3], "r²SCAN+rVV10": [10.9, 11.1, 11.2], "optB88-vdW": [11.1, 11.2, 11.4], "RPBE": [11.0, 11.2, 11.3], "range": [0.2, 0.1, 0.2], "range_without_RPBE": [0.2, 0.1, 0.2]}}, "from_the_gas": {"about": "Of an ideal gas that is trapped at every collision, and then either leaves or takes this step, on 15 sites a nm².", "collisions_per_site_and_s_at_10_Pa": [7900.0, 7200.0, 6700.0], "log10_chance_per_collision": {"rev-vdW-DF2": [0.0, 0.0, 0.0], "r²SCAN+rVV10": [0.0, 0.0, 0.0], "optB88-vdW": [0.0, 0.0, 0.0], "RPBE": [0.0, 0.0, 0.0], "range": [0.0, 0.0, 0.0], "range_without_RPBE": [0.0, 0.0, 0.0]}}}, "in_rev-vdW-DF2": {"apart": {"ZnF2*": "Zn to 2 Ir; F to 1 Ir", "ZnF*": "Zn to 3 Ir", "F*": "F to 1 Ir"}, "along_the_path": {"before": {"eV_against_the_top_on_the_structures_mesh": -0.15, "parting_Zn1–F3_Å": 2.13, "bonded": "Zn to 2 Ir; F to 1 Ir"}, "top": {"eV_against_the_top_on_the_structures_mesh": 0.0, "parting_Zn1–F3_Å": 3.63, "bonded": "Zn to 2 Ir; F to 1 Ir"}, "after": {"eV_against_the_top_on_the_structures_mesh": -0.03, "parting_Zn1–F3_Å": 4.14, "bonded": "Zn to 3 Ir; F to 1 Ir"}}, "at_the_top": {"bonds_to_the_slab_Å": {"Zn1–Ir(s)": [2.54, 2.59], "F3–Ir(s)": [1.96]}, "own_bonds_Å": {"Zn1–F2": 1.76}, "bader_charge_e": -0.37, "bader_charges_e": {"Zn1": 0.86, "F2": -0.66, "F3": -0.56}, "work_function_eV": {"clean": 5.75, "with_it": 6.87}, "d_band_centre_of_the_bonded_atoms_when_clean_eV": -2.13, "largest_move_of_a_slab_atom_Å": 0.07, "wavenumbers_cm-1": "31i 55 64 78 107 111 159 498 637", "structure_Å": "Zn1 0.00 0.00 2.16; F2 0.20 0.12 3.90; F3 -2.66 -2.48 2.02; Ir(s) -1.33 -0.07 0.00; Ir(s) 1.45 -0.10 0.01; Ir(s) -2.68 -2.47 0.07"}}, "notes": ["No barrier was sought between the gas and its adsorbed state."], "run_times": ["a search for a fragment's poses with the learned potential PET-MAD (99 atoms): 763 s on 16 vCPUs (Intel Xeon).", "a search for a step's saddles with the learned potential PET-MAD (99 atoms): 1,280 s on 16 vCPUs (Intel Xeon).", "rev-vdW-DF2 search for a saddle and its ends in our DFT code, with the learned potential PET-MAD choosing the steps, 2 runs (99 atoms): 895 to 1,191 s each on 16 vCPUs (Intel Xeon).", "rev-vdW-DF2 relaxation of a slab in our DFT code (96 atoms): 58 s on 16 vCPUs (AMD EPYC).", "rev-vdW-DF2 single point on a slab in our DFT code, with a search for lower electronic states, 3 runs (96 to 99 atoms): 30 to 532 s each on 16 vCPUs (AMD EPYC).", "r²SCAN+rVV10 single point on a slab in our DFT code, with a search for lower electronic states, 2 runs (96 to 99 atoms): 206 to 313 s each on 16 vCPUs (AMD EPYC).", "optB88-vdW single point on a slab in our DFT code, with a search for lower electronic states, 2 runs (96 to 99 atoms): 52 to 99 s each on 16 vCPUs (AMD EPYC).", "RPBE single point on a slab in our DFT code, with a search for lower electronic states, 2 runs (96 to 99 atoms): 39 to 84 s each on 16 vCPUs (AMD EPYC).", "searches for saddles and their ends with a learned potential, and not DFT (99 atoms): 12 s on one shared H100.", "rev-vdW-DF2 force constants of an adsorbate by finite differences in our DFT code (99 atoms): 646 s on 16 vCPUs (AMD EPYC)."]}